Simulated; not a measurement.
{"formula": "Mo3Cr3Ga2", "space_group": "R32", "property": "magnetic moments under pressure", "method": {"name": "r²SCAN, from cells of slightly less and more volume with the shape and atoms relaxed, at 0 K", "program": "dft", "known_error": "In our tests of r²SCAN on three strongly magnetic metals, the net moment's fall with pressure was within 12% of the measured one in two of them, but three times too small in YFe₂, and in 29 crystals whose d ln m/d ln V was 1 or more, another meta-GGA found no magnetic order in half, and typically differed by a factor of two in the rest."}, "notes": ["r²SCAN can give V, Cr or Mn moments that are too large, or that the real metal lacks, and may then make it far too soft. In one test, on ten metals in which a third or more of the atoms were of those elements and had at least 1 μB, three bulk moduli were 24 to 43% below the measured ones, and the rest within 18%.", "The remaining notes are on the crystal's structure and ground state.", "r²SCAN puts the magnetic metals Cr, Fe and Co too low in energy beside many of their compounds, so one that has been made can seem unstable, most of all where that element is among its competing phases.", "A non-collinear magnetic order, of which none was calculated, may be lower.", "r²SCAN can give a metal moments that are too large, or that the real one lacks, and can choose the wrong order."], "caution": "The crystal's structure or ground state is in some doubt; see the notes after the results.", "values": {"log_moment_slope_with_log_volume": 5.58, "hydrostatic_bulk_modulus_GPa": 163}, "structure": {"cell": {"a": 6.805, "c": 8.279}, "sites": [["Mo", "9d", 0.7528, 0, 0], ["Cr", "9e", 0.2559, 0, 0.5], ["Ga", "6c", 0, 0, 0.2591]], "relaxed_in": "r²SCAN", "starting_structure": "a calculated one from the Open Quantum Materials Database"}, "ground_state": {"method": "r²SCAN", "program": "dft", "energy_above_hull_meV_per_atom": 130, "magnetic_order": "ferrimagnetic"}, "notes_on_the_results": {"notes": ["With 2% less and more volume (steps of 0.02 in ln V), and the shape and atoms relaxed, in the same magnetic order, the pressure changes by +3.44 and −3.09 GPa, which is a bulk modulus of 163 GPa. Each 1% of volume changes a by 0.35% and c by 0.31%.", "The integral of the spin density's size, which is 0.82 μB per atom, changes by −11.46% when squeezed and by +10.86% when stretched, so d ln m/d ln V is 5.58. The net moment changes by −0.086 and +0.081 μB per formula unit.", "The remaining notes are on the crystal's structure and ground state.", "In its magnetic order, a distortion strains the crystal by up to 0.4% and shifts atoms by up to 0.01 Å, which is averaged out in the structure that is given."]}, "run_times": {"this_property": ["r²SCAN relaxation in a fixed cell, 7 runs (8 atoms, 800 k-points, spin-polarised): from 48 s (2 steps) to 1.7 min (3 steps) on 16 vCPUs, summing to 8.0 min."]}}